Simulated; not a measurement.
{"formula": "Ba5Re3O15Br", "space_group": "P6_3cm", "property": "relaxed structure and formation energy", "method": {"name": "r²SCAN", "program": "dft", "known_error": "On oxides and halides in our tests, it missed measured formation enthalpies by 0.07 eV per atom and volumes by 1% on average. Its competing phases and elements may have used any of our builds. Put on one zero, their energies agreed within 0.13 meV per atom in nine of ten, but about one magnetic run in fifty ended in another state."}, "notes": ["A learned potential took the relaxation's first steps, and DFT finished it. No distortion of lower symmetry was looked for, except any that an order of spins or orbitals brings, so the crystal may be unstable against one.", "The values with spin–orbit coupling rest on a further run, with no atom moved. All the others leave it out.", "The hull is built from a list of measured and predicted phases of these elements, in the same method. Most of those were relaxed by a learned potential and then loosely by DFT, which in a few left the potential's cell as it was.", "In our tests the cohesive energies of 22 transition metals missed by 0.4 eV per atom on average, and a compound carries its elements' errors in proportion.", "A label such as Ba1 counts that element's sites, in the structure's order.", "The formation energy is relative to bcc Ba, hcp Re, O₂ molecules and solid Br₂.", "Our list of phases has no other structure of this formula, so none was compared.", "The gap in r²SCAN is typically 20 to 30% too narrow, by our tests."], "values": {"formation_energy_eV_per_atom": -2.57, "energy_above_hull_meV_per_atom": 0, "cohesive_energy_eV_per_atom": 5.77, "band_gap_eV": 3.07, "gap_is_direct": true, "least_direct_gap_eV": 3.07, "density_g_per_cm3": 6.32, "volume_Å3_per_atom": 17.13, "magnetic_order": "none", "formation_energy_with_spin_orbit_eV_per_atom": -2.561, "band_gap_with_spin_orbit_eV": 3.03, "least_direct_gap_with_spin_orbit_eV": 3.03, "dimensions_of_bonding": 3, "is_polar": true, "nearest_neighbours_Å": {"Re–O": 1.74, "Ba–O": 2.73, "Ba–Br": 3.46}, "neighbours": {"Ba1": "9 O (3 at 2.73, 3 at 2.78 and 3 at 2.79 Å)", "Ba2": "9 O at 2.73 to 3.29 Å and 2 Br at 3.46 and 3.62 Å", "Re": "5 O (1 at 1.74, 2 at 1.82 and 2 at 1.84 Å) [ReO₅ square pyramid]", "O1": "1 Re at 1.74 Å and 3 Ba (1 at 2.96 and 2 at 3.29 Å)", "O2 and O3": "1 Re at 1.82 to 1.84 Å and 3 Ba at 2.73 to 2.90 Å", "Br": "6 Ba (3 at 3.46 and 3 at 3.62 Å)"}, "shortest_distances_of_other_pairs_Å": {"Ba–Re": 3.75, "Ba–Ba": 3.91}, "lowest_mixture_of_other_formulas": [{"formula": "Ba16Re6O37", "space_group": "C2/m", "share_of_atoms": 0.567, "formation_energy_eV_per_atom": -2.635, "structure_is_from": "the Materials Project"}, {"formula": "BaReO4Br", "space_group": "Pnma", "share_of_atoms": 0.292, "formation_energy_eV_per_atom": -2.301, "structure_is_from": "OQMD"}, {"formula": "BaRe2O8", "space_group": "P31m", "share_of_atoms": 0.141, "formation_energy_eV_per_atom": -2.205, "structure_is_by_analogy": true}], "energy_above_that_mixture_meV_per_atom": -93}, "measured": ["Measured at an unlisted temperature: a = 10.967 Å and c = 7.790 Å (Baud et al., Materials Research Bulletin 14, 675, 1979; COD 1524041). The relaxed volume is 1.4% larger. In the measured cell, the relaxed fractional coordinates put every atom within 0.07 Å of its measured place.", "Measured: volume 16.90 Å³/atom (diffraction)."], "structure": {"cell": {"a": 11.018, "c": 7.823}, "sites": [["Ba", "4b", "1/3", "2/3", 0], ["Ba", "6c", 0.2672, 0, 0.2403], ["Re", "6c", 0.3923, 0, 0.7947], ["O", "6c", 0.2994, 0, 0.6154], ["O", "12d", 0.1301, 0.5523, 0.2558], ["O", "12d", 0.1311, 0.3903, 0.9348], ["Br", "2a", 0, 0, 0.472]], "relaxed_in": "r²SCAN", "before_relaxation": {"source": "a measured one from the Crystallography Open Database", "space_group": "P6_3cm", "cell": {"a": 10.967, "c": 7.79}, "sites": [["Ba", "4b", "1/3", "2/3", 0], ["Ba", "6c", 0.2653, 0, 0.2402], ["Re", "6c", 0.3924, 0, 0.7891], ["O", "6c", 0.2959, 0, 0.6207], ["O", "12d", 0.1313, 0.5501, 0.2651], ["O", "12d", 0.1324, 0.389, 0.9385], ["Br", "2a", 0, 0, 0.4697]]}}, "notes_on_the_results": {"notes": ["Through its 9 O, Ba1 shares faces with 2 Ba, edges with 6 Ba and 3 Re, and corners with 3 Re. Through its 9 O and 2 Br, Ba2 shares faces with 6 Ba, edges with 4 Ba and 4 Re, and corners with 2 Ba and 1 Re. Through its 5 O, Re shares edges with 6 Ba, and corners with 3 Ba.", "The relaxed crystal is itself among the listed phases, one from the Materials Project, and the Materials Project or the COD lists a sample in its space group.", "No moments survive from a start with parallel spins.", "The band gap is direct, at K. The conduction bands are as low at Γ, to within 0.01 eV."]}, "run_times": {"relaxation_and_ground_state": ["The learned potential PET-MAD, first guess at the structure, which DFT may not use (48 atoms): 11 s on 4 vCPUs (AMD EPYC).", "r²SCAN single point, 2 runs (48 atoms): 21 s (80 k-points) and 22 s (3×3×3 k-mesh, spin-polarised) on 16 vCPUs (AMD EPYC).", "r²SCAN single point (48 atoms, 12 k-points): 20 s on 4 vCPUs (AMD EPYC).", "r²SCAN relaxation (48 atoms, 3×3×3 k-mesh, 6 steps): 26 s on 16 vCPUs (AMD EPYC).", "r²SCAN single point with band energies, 3 runs (48 atoms, 12 k-points): from 23 s (bands at 14 k-points) to 28 s (bands at 24 k-points) on 16 vCPUs (AMD EPYC), summing to 74 s.", "r²SCAN+SOC single point with band energies (48 atoms, 12 k-points, bands at 10 k-points): 64 s on 16 vCPUs (AMD EPYC).", "Together these used 57 vCPU-minutes."]}}